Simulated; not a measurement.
{"formula": "Cu2BeGeTe4", "space_group": "I-4", "property": "quasiparticle band gap", "method": {"name": "G₀W₀ from HSE06 with the DFT code's correction for the incomplete basis, without phonons or spin–orbit coupling", "program": "The DFT code, with the basis correction from", "known_error": "In our tests on 40 compounds of Cu, G₀W₀ from HSE06 with the basis correction and the self-energy's diagonal alone missed 27 measured band gaps by 0.2 eV on average (by 5% in the median) and by 0.9 at worst, and was too wide in 20 and too narrow in 7. It lay from 0.15 eV above to 0.96 eV above the 13 measured optical gaps, which excitons can lower, and differed from them by 14% in the median. Spin–orbit coupling was included in 1 of those tests."}, "notes": ["Spin–orbit coupling on Te can narrow the gap by tenths of an eV or more where its p or d states form a band edge, above all a degenerate one.", "Coordinates of k are in the reciprocal axes of the conventional cell."], "values": {"band_gap_eV": 0.95, "gap_type": "indirect", "valence_top_at": "Γ", "conduction_bottom_at": "zone-boundary point k = (0.5, 0.5, 0)", "least_direct_gap_eV": 1.26, "least_direct_gap_at": "Γ", "numerical_error_eV": 0.25, "quasiparticle_weight_at_valence_top": 0.77, "quasiparticle_weight_at_conduction_bottom": 0.78, "gap_between_the_same_states_in_HSE06_eV": 0.68, "gap_between_the_same_states_with_bare_exchange_eV": 5.7, "band_gap_with_spin_orbit_eV": null}, "structure": {"cell": {"a": 5.898, "c": 11.605}, "sites": [["Cu", "2a", 0, 0, 0], ["Cu", "2c", 0, 0.5, 0.25], ["Be", "2b", 0, 0, 0.5], ["Ge", "2d", 0, 0.5, 0.75], ["Te", "8g", 0.2371, 0.2484, 0.3821]], "relaxed_in": "r²SCAN+rVV10", "starting_structure": "a calculated one, made by putting other elements into a structure from the Materials Project or the Crystallography Open Database and relaxing it with the learned potential PET-OMat"}, "ground_state": {"method": "r²SCAN+rVV10", "program": "dft", "energy_above_hull_meV_per_atom": 10, "band_gap_eV": 0.18, "band_gap_with_spin_orbit_eV": 0.0, "magnetic_order": "none"}, "notes_on_the_results": {"notes": ["On 64 k-points, with the screening and the empty bands cut off at 100 eV, G₀W₀'s gap is an unconverged 0.78 eV between the final edge states. Extrapolating the mesh, from 32 and 64 points, changes that by +0.03 eV. The DFT code's own correction for the incomplete basis, taken from two further runs on that finer mesh, one without it and one with it and with the program's own choice of bands and screening cutoff, changes it by +0.14 eV. The numerical error is about ±0.25 eV, mostly from the basis. The basis's share of that error isn't measured for this crystal, but is taken as 40% of the correction, and at least 0.25 eV.", "The compact d levels of Cu converge very slowly with the basis in GW, so where they form a band edge, the gap rests on the DFT code's correction for that basis, and may be off by a few tenths of an eV.", "The gap with spin–orbit coupling isn't given as a value. The coupling leaves r²SCAN with little or no gap. Adding its shifts all the same would leave 0.80 eV, which may be far out.", "As is usual, this G₀W₀ takes only the self-energy's diagonal, and linearises the quasiparticle equation. The weights Z are from the runs without the basis correction.", "The DFT code gives the quasiparticle levels and their correction for the basis, and our own scripts extrapolate them in k-points and interpolate them onto a denser mesh of k-points."]}, "run_times": {"this_property": ["G₀W₀@HSE06 quasiparticle energies with their ground state, 2 runs (8 atoms, 517 bands, 100 eV screening cutoff): 43 s (32 k-points) and 79 s (4×4×4 k-mesh) on 16 vCPUs (AMD EPYC).", "r²SCAN+rVV10 single point with band energies, 2 runs (8 atoms, 128 k-points): 19 s (bands at 1 k-point) and 22 s (bands at 11 k-points) on 4 vCPUs (AMD EPYC).", "G₀W₀@HSE06 quasiparticle energies without the basis correction, with their ground state (8 atoms, 4×4×4 k-mesh, 517 bands, 100 eV screening cutoff): 3.5 min on 4 vCPUs (Intel Xeon).", "G₀W₀@HSE06 quasiparticle energies with the basis correction, with their ground state (8 atoms, 4×4×4 k-mesh, 326 bands, 100 eV screening cutoff): 3.1 min on 4 vCPUs (Intel Xeon).", "r²SCAN single point, 2 runs (8 atoms): 9 s (200 k-points) and 14 s (4×4×4 k-mesh) on 4 vCPUs.", "r²SCAN single point with band energies (8 atoms, 128 k-points, bands at 97 k-points): 4 s on one H100 GPU.", "r²SCAN single point with band energies, 2 runs (8 atoms, 128 k-points): 7 s (bands at 8 k-points) and 14 s (bands at 1 k-point) on 4 vCPUs (AMD EPYC).", "r²SCAN+SOC single point with band energies (8 atoms, 75 k-points, with a search for the band edges over many further k-points): 30 s on 16 vCPUs (AMD EPYC).", "Together these used 72 vCPU-minutes and 4 s of an H100."]}}